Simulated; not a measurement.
{"material": "amorphous SiO₂/largely crystalline HfO₂ with an oxide layer of 75% Zr and 25% La", "family": "dipole layers between amorphous silica and largely crystalline hafnia", "design": {"dopant": "La", "codopant": "Zr", "share": 75}, "added_cations_1e14_per_cm2": {"La": 1.81, "Zr": 5.44}, "method": "Learned potentials made this structure. NEP89 quenched the two films, and PET-MAD relaxed them, and then, with every mass set to 25 u, melted the middle of the stack at 5000 K, held it at 3200 K for 4.5 ps, cooled it to 1400 K in 9 ps and then to 100 K, and relaxed it. r²SCAN at 500 eV (PAW, Γ point, dipole correction) then relaxed it for up to 12 steps, towards 0.12 eV/Å. Atoms tagged 0 stayed where the potentials put them, and those tagged 2 moved as one body. The undoped stacks' and crystalline oxides' values were calculated beforehand in the DFT code, with the same PAW files. A threshold shift is the vacuum step of a blank, which is the same stack with a layer of HfO₂, less this stack's.", "check_against_measurements": "This method missed its check: for six elements, differences between mean shifts were 0.32 V off, where 0.25 was allowed and predicting no change gives 0.44. That supports a large change's direction, and not its size. The other quantities are unchecked. No measured shift was compared for Zr.", "limits": "There is no silicon channel, gate metal or fixed charge, and the layer was put at the interface by hand. The potentials have no explicit long-range electrostatics. PET-MAD's energies favour large dipoles more than r²SCAN's do, so it probably exaggerates differences between layers. The slab's free faces can set its gap. The melt's height is fixed by an assumed volume for each oxide, which the added thickness mostly repeats.", "note": "This is one small glass. Its step scatters from glass to glass by 0.6 to 1.2 V, depending on the layer, so only the mean of many is a prediction. A state's shares are as the DFT code divides it among the atoms, and another division would give other shares.", "zero_of_the_shifts": "The blank only adds HfO₂ to HfO₂, which should shift nothing, yet its vacuum step lies 0.26 ± 0.05 V from that of the stack with no layer, for an unknown cause. So the zero of these shifts is unsure by about that much, and those from the blank were mostly more negative than the measured ones. This layer's mean shift is negative from the blank and positive from the stack with no layer, so the calculation doesn't show which way it moves a threshold.", "threshold_shift_of_all_cells_V": {"mean": -0.254, "standard_error": 0.067, "cells": 128, "mean_from_the_stack_with_no_layer": 0.01}, "r2SCAN": {"vacuum_step_hafnia_less_silica_eV": -1.124, "slab_gap_eV": 4.017, "highest_filled_state_shares": {"O": 0.95, "Si": 0.02, "Hf": 0.01, "Zr": 0.01, "La": 0.01}, "lowest_empty_state_shares": {"O": 0.41, "Si": 0.0, "Hf": 0.56, "Zr": 0.03, "La": 0.0}, "threshold_shift_V": -0.272, "largest_force_left_eV_per_angstrom": 0.145, "dopants": {"La": {"effective_coordination_number": 5.79, "oxygen_bond_angstrom": 2.473, "share_of_its_oxygens_on_Si": 0.58, "share_of_its_oxygens_on_Hf": 0.42}, "Zr": {"effective_coordination_number": 5.07, "oxygen_bond_angstrom": 2.076, "share_of_its_oxygens_on_Si": 0.36, "share_of_its_oxygens_on_Hf": 0.57}}, "Si_O_Si_bridges": 40, "oxygens_on_one_Si": 16, "O_O_bonds": 0}, "structure_from_the_learned_potentials": {"cell_angstrom": [10.5, 10.5, 29.0], "elements": "O O Si O Si O O O O O Si Si O O O O O O O Si O O Si O O O O O Si O O O O Si O Si O Si O O Si O O O Si O O O Si O Si Si Si Si Si O O O O O O O O O Si Si Si Si O Si O Si O O O Hf O O O O O O O Hf Hf O O O O O Hf Hf O O O O O O Hf Hf O O Hf O Hf O O Hf Hf O Hf Hf O O Hf O Hf O O Hf O O O O O O Hf O Hf O O Hf O O O Hf O Hf Hf O O Hf Hf O O O Zr O Zr Zr Zr O O La O O O O La Zr O O O O O O Zr", "tags": "11101100100001111100010011001010101110101001101101000000001100000111111121221212111222211121221111211111122112211222122221212222112211121122211211111111111111111111111", "positions_angstrom": [[0.839, 3.516, 11.613], [10.301, 4.708, 9.491], [1.243, 0.732, 9.129], [2.556, 7.418, 8.581], [10.487, 9.273, 13.681], [3.298, 10.153, 16.35], [2.048, 0.667, 7.754], [3.734, 3.728, 5.821], [1.33, 9.686, 9.642], [0.396, 8.59, 7.537], [4.088, 7.032, 8.231], [5.14, 9.681, 6.702], [4.251, 5.845, 7.144], [2.417, 7.863, 11.927], [5.175, 7.864, 12.085], [9.783, 7.964, 14.388], [0.468, 7.335, 9.994], [3.621, 3.591, 19.896], [7.866, 5.01, 7.432], [4.957, 4.532, 6.505], [5.914, 10.472, 7.904], [8.215, 10.45, 9.19], [1.022, 4.642, 8.394], [4.654, 8.32, 7.441], [8.518, 1.878, 10.851], [6.388, 8.817, 10.019], [7.579, 8.41, 7.732], [7.849, 2.363, 8.171], [10.405, 4.75, 11.145], [9.134, 9.117, 5.66], [10.472, 8.739, 12.123], [1.551, 3.405, 7.483], [6.509, 4.176, 12.347], [1.189, 8.236, 8.885], [1.494, 9.753, 14.14], [0.9, 7.536, 11.563], [7.088, 6.518, 11.164], [7.139, 3.821, 8.251], [3.411, 2.907, 11.862], [9.204, 5.132, 5.289], [2.213, 3.16, 10.783], [6.347, 9.361, 5.626], [3.873, 10.435, 6.029], [2.254, 4.376, 9.622], [5.819, 7.457, 10.675], [7.524, 7.031, 5.545], [7.056, 4.299, 9.771], [2.049, 1.695, 10.121], [2.306, 0.413, 6.171], [3.919, 0.352, 13.07], [7.704, 5.474, 5.883], [7.001, 9.549, 8.727], [0.225, 5.644, 5.676], [2.143, 3.384, 5.941], [7.676, 8.526, 6.107], [5.615, 3.677, 7.722], [6.231, 4.824, 5.477], [2.024, 1.841, 5.437], [4.895, 6.696, 9.588], [10.276, 1.383, 8.892], [0.423, 7.21, 5.22], [0.58, 5.734, 7.27], [1.295, 9.807, 5.505], [1.266, 4.502, 5.112], [0.193, 8.676, 5.945], [3.501, 5.227, 15.298], [7.363, 4.877, 11.221], [8.704, 1.48, 9.303], [8.899, 4.643, 11.659], [2.125, 9.241, 15.627], [2.421, 2.145, 14.227], [3.696, 1.997, 13.227], [9.05, 6.957, 22.054], [7.03, 10.316, 13.032], [7.301, 9.71, 23.827], [5.553, 8.421, 23.447], [6.99, 8.647, 19.304], [2.055, 4.437, 21.864], [3.834, 6.274, 20.334], [3.804, 2.027, 23.886], [1.706, 3.793, 17.895], [9.059, 1.316, 18.316], [3.662, 6.168, 16.582], [9.057, 3.178, 23.452], [0.302, 0.593, 22.353], [5.558, 4.429, 21.867], [0.306, 2.027, 23.881], [0.261, 3.777, 19.979], [1.731, 9.342, 19.026], [7.208, 1.046, 20.164], [9.051, 8.422, 23.446], [8.811, 7.626, 19.774], [3.798, 9.711, 23.822], [7.302, 7.269, 23.874], [7.232, 3.892, 16.324], [4.082, 8.588, 19.312], [5.512, 0.264, 17.879], [7.294, 6.309, 20.361], [7.302, 5.838, 22.347], [7.464, 10.45, 18.444], [7.694, 0.575, 16.425], [9.182, 3.738, 17.998], [5.552, 7.283, 19.818], [0.289, 1.158, 20.214], [0.355, 0.053, 18.044], [3.8, 7.271, 23.873], [3.802, 4.466, 23.819], [1.895, 2.576, 19.774], [0.205, 5.295, 18.396], [0.298, 9.712, 23.818], [3.801, 5.84, 22.347], [6.512, 4.156, 14.335], [2.118, 1.261, 18.281], [7.306, 2.025, 23.888], [3.803, 0.593, 22.36], [0.304, 4.468, 23.815], [3.716, 4.806, 18.02], [5.556, 9.68, 21.869], [2.053, 6.96, 22.049], [5.557, 3.175, 23.454], [2.055, 1.707, 22.065], [8.761, 6.255, 18.363], [5.552, 6.954, 22.057], [9.326, 9.287, 18.687], [2.05, 9.683, 21.864], [9.055, 4.432, 21.864], [2.055, 3.179, 23.45], [5.556, 1.704, 22.072], [3.621, 10.351, 18.462], [2.887, 7.995, 14.906], [9.053, 1.708, 22.068], [7.304, 0.59, 22.36], [0.202, 6.75, 20.128], [5.626, 6.017, 18.307], [0.253, 1.548, 16.44], [2.051, 8.423, 23.443], [3.976, 1.036, 20.171], [5.428, 2.655, 20.02], [0.302, 5.842, 22.342], [7.307, 4.466, 23.822], [9.046, 9.683, 21.867], [9.128, 2.571, 19.891], [7.228, 4.717, 18.167], [0.303, 7.272, 23.869], [2.068, 6.181, 18.55], [5.438, 3.482, 18.222], [8.271, 1.212, 12.779], [3.579, 3.759, 16.175], [3.709, 8.804, 13.248], [1.561, 3.054, 15.74], [10.152, 5.77, 14.714], [5.428, 8.823, 14.538], [10.167, 3.699, 15.131], [5.613, 0.486, 15.302], [4.856, 5.31, 14.403], [1.971, 5.031, 14.704], [5.067, 2.482, 13.994], [7.332, 3.573, 19.865], [7.225, 7.97, 13.576], [2.224, 7.599, 19.877], [8.07, 5.68, 14.345], [7.811, 2.402, 14.326], [0.062, 5.992, 16.528], [0.837, 9.256, 16.58], [0.42, 6.035, 12.093], [9.663, 0.155, 13.664], [8.854, 2.364, 16.278]]}, "structure_after_r2SCAN": {"cell_angstrom": [10.5, 10.5, 29.0], "elements": "O O Si O Si O O O O O Si Si O O O O O O O Si O O Si O O O O O Si O O O O Si O Si O Si O O Si O O O Si O O O Si O Si Si Si Si Si O O O O O O O O O Si Si Si Si O Si O Si O O O Hf O O O O O O O Hf Hf O O O O O Hf Hf O O O O O O Hf Hf O O Hf O Hf O O Hf Hf O Hf Hf O O Hf O Hf O O Hf O O O O O O Hf O Hf O O Hf O O O Hf O Hf Hf O O Hf Hf O O O Zr O Zr Zr Zr O O La O O O O La Zr O O O O O O Zr", "tags": "11101100100001111100010011001010101110101001101101000000001100000111111121221212111222211121221111211111122112211222122221212222112211121122211211111111111111111111111", "positions_angstrom": [[0.696, 3.591, 11.552], [10.242, 4.738, 9.449], [1.232, 0.74, 9.13], [2.556, 7.418, 8.581], [9.933, 9.467, 13.47], [2.665, 10.652, 16.238], [2.048, 0.667, 7.754], [3.734, 3.728, 5.821], [1.354, 9.695, 9.636], [0.396, 8.59, 7.537], [4.088, 7.032, 8.231], [5.14, 9.681, 6.702], [4.251, 5.845, 7.144], [2.265, 7.9, 11.924], [4.998, 8.063, 12.019], [9.356, 8.105, 14.185], [0.399, 7.367, 9.96], [2.94, 4.097, 19.741], [7.866, 5.01, 7.432], [4.957, 4.532, 6.505], [5.914, 10.472, 7.904], [8.202, 10.45, 9.212], [1.022, 4.642, 8.394], [4.654, 8.32, 7.441], [8.35, 1.958, 10.812], [6.422, 8.765, 10.018], [7.579, 8.41, 7.732], [7.849, 2.363, 8.171], [10.258, 4.821, 11.103], [9.134, 9.117, 5.66], [10.337, 8.869, 12.005], [1.551, 3.405, 7.483], [6.421, 3.894, 12.273], [1.189, 8.236, 8.885], [0.6, 10.33, 14.171], [0.748, 7.616, 11.542], [6.836, 6.445, 11.306], [7.139, 3.821, 8.251], [3.211, 3.066, 11.886], [9.204, 5.132, 5.289], [2.077, 3.233, 10.752], [6.347, 9.361, 5.626], [3.873, 10.435, 6.029], [2.207, 4.442, 9.606], [5.711, 7.481, 10.704], [7.524, 7.031, 5.545], [7.01, 4.352, 9.75], [2.005, 1.754, 10.106], [2.306, 0.413, 6.171], [3.351, 0.556, 13.156], [7.704, 5.474, 5.883], [7.001, 9.549, 8.727], [0.225, 5.644, 5.676], [2.143, 3.384, 5.941], [7.676, 8.526, 6.107], [5.615, 3.677, 7.722], [6.231, 4.824, 5.477], [2.024, 1.841, 5.437], [4.843, 6.694, 9.603], [10.251, 1.379, 8.941], [0.423, 7.21, 5.22], [0.58, 5.734, 7.27], [1.295, 9.807, 5.505], [1.266, 4.502, 5.112], [0.193, 8.676, 5.945], [2.924, 5.41, 15.104], [7.22, 4.836, 11.247], [8.67, 1.485, 9.316], [8.77, 4.67, 11.67], [1.464, 9.775, 15.489], [1.893, 2.453, 14.183], [3.223, 2.21, 13.287], [8.327, 7.53, 21.92], [6.142, 10.837, 12.826], [6.578, 10.282, 23.694], [4.83, 8.994, 23.314], [6.302, 9.122, 19.218], [1.332, 5.01, 21.73], [3.114, 6.788, 20.188], [3.081, 2.6, 23.752], [1.02, 4.293, 17.763], [8.368, 1.811, 18.261], [3.083, 6.505, 16.266], [8.334, 3.751, 23.318], [-0.421, 1.166, 22.219], [4.835, 5.002, 21.733], [-0.417, 2.6, 23.747], [-0.402, 4.295, 19.862], [1.073, 9.92, 19.026], [6.483, 1.566, 20.085], [8.328, 8.994, 23.312], [8.113, 8.072, 19.644], [3.075, 10.284, 23.688], [6.579, 7.842, 23.74], [6.579, 4.282, 16.218], [3.388, 9.052, 19.075], [4.845, 0.858, 17.878], [6.579, 6.775, 20.208], [6.579, 6.411, 22.214], [6.797, 10.923, 18.42], [7.107, 0.841, 16.424], [8.508, 4.231, 17.9], [4.843, 7.772, 19.666], [-0.39, 1.68, 20.085], [-0.328, 0.469, 17.96], [3.076, 7.844, 23.74], [3.079, 5.039, 23.686], [1.226, 3.069, 19.621], [-0.46, 5.784, 18.224], [-0.425, 10.285, 23.684], [3.078, 6.413, 22.214], [6.027, 4.408, 14.241], [1.432, 1.789, 18.07], [6.583, 2.598, 23.755], [3.08, 1.166, 22.226], [-0.419, 5.041, 23.681], [3.047, 5.332, 17.862], [4.833, 10.252, 21.735], [1.33, 7.532, 21.916], [4.834, 3.748, 23.32], [1.332, 2.28, 21.932], [8.078, 6.744, 18.203], [4.829, 7.526, 21.924], [8.648, 9.748, 18.623], [1.327, 10.256, 21.73], [8.332, 5.005, 21.73], [1.332, 3.752, 23.316], [4.832, 2.277, 21.938], [2.926, 10.866, 18.339], [2.256, 8.587, 14.705], [8.33, 2.281, 21.934], [6.581, 1.163, 22.227], [-0.482, 7.223, 19.977], [4.937, 6.532, 18.144], [-0.433, 1.827, 16.325], [1.328, 8.996, 23.309], [3.204, 1.558, 20.046], [4.739, 3.116, 19.836], [-0.422, 6.415, 22.208], [6.584, 5.038, 23.688], [8.323, 10.256, 21.733], [8.464, 3.12, 19.794], [6.548, 5.2, 18.038], [-0.42, 7.845, 23.736], [1.401, 6.733, 18.314], [4.767, 4.02, 18.088], [7.519, 1.559, 12.649], [2.949, 4.063, 16.134], [3.465, 9.022, 13.194], [0.981, 3.301, 15.722], [9.642, 5.97, 14.524], [5.04, 9.037, 14.535], [9.591, 3.972, 15.109], [5.058, 0.772, 15.336], [4.261, 5.417, 14.173], [1.368, 5.247, 14.574], [4.563, 2.697, 14.089], [6.634, 4.069, 19.734], [6.927, 8.427, 13.512], [1.526, 8.094, 19.709], [7.524, 5.91, 14.133], [7.279, 2.602, 14.394], [-0.602, 6.359, 16.339], [0.294, 9.627, 16.59], [0.187, 6.139, 12.056], [8.656, -0.066, 13.244], [8.236, 2.745, 16.25]]}, "run_times": ["melt and quench of 2 cells with the learned potential PET-MAD, 64 runs (167 atoms): 2,457 to 5,868 s each on 4 vCPUs (AMD EPYC, Intel Xeon).", "r²SCAN relaxation, 128 runs (167 atoms): 83 to 925 s each on 16 vCPUs (AMD EPYC, Intel Xeon).", "HSE06 single point, 4 runs (167 atoms): 431 to 597 s each on 16 vCPUs (AMD EPYC)."]}